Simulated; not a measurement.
{"formula": "Zr5Ru4Al", "space_group": "P4/mmm", "property": "orbital make-up of the electronic states", "method": {"name": "r²SCAN, with Löwdin's projections of the states", "program": "our DFT code", "known_error": "In our tests on 61 crystals, our DFT code and VASP agreed within 0.05 eV on a centre and 1 point on a share nine times in ten, but another choice of orbitals often changes a share by 10 to 60% of itself, and typically moves a centre by 0.1 eV, or by 0.3 for an early metal's d and 0.7 for a metal's p."}, "notes": ["Our DFT code projects the states on free atoms' orbitals, made orthogonal by Löwdin's method, and our own script averages over energy, so counts and shares are approximate.", "A shell's centre is the mean energy of the middle 80% of its filled states, over all its element's atoms, and its marks are the means around their 10% and 90% points. Its count includes its share of the bonds, so a formally empty shell has one too.", "Energies are from the Fermi level, and states are counted down to −12 eV, or −17 for Zr 4d and Al 3p. A shell may have gaps between its marks, so its centre is a mean and needn't be a level. Weight in a distant band can pull a mark far out, and the centre too.", "Densities of states are of both spins, and are converged to about 5%, except beside narrow peaks and in dips. Those at the Fermi level are averaged over about 0.1 eV, so beside a steep edge they take in its tail.", "The rest of the states lies in shells that aren't named, such as most elements' outer s, or in no orbital, as between the atoms. Most metals' empty p shells aren't projected on, so their neighbours' counts and shares take in part of that weight."], "values": {"filled_shells": {"Zr 4d": {"electrons_per_atom": 3.0, "centre_eV": -2.92, "lower_mark_eV": -4.7, "upper_mark_eV": -0.9}, "Ru 4d": {"electrons_per_atom": 7.4, "centre_eV": -2.98, "lower_mark_eV": -4.4, "upper_mark_eV": -1.7}, "Al 3p": {"electrons_per_atom": 2.3, "centre_eV": -3.0, "lower_mark_eV": -5.9, "upper_mark_eV": -1.2}}, "states_at_the_fermi_level_per_eV_per_atom": 0.46, "mean_states_per_eV_per_atom_in_ranges_from_the_fermi_level": {"−1.5 to 0 eV": 0.38, "−0.3 to 0 eV": 0.28, "0 to 0.3 eV": 0.74, "0 to 1.5 eV": 1.1}, "shares_at_the_fermi_level_percent": {"Zr 4d": 52, "Ru 4d": 38, "Al 3p": 2, "the rest": 8}, "states_at_the_fermi_level_per_eV_per_atom_of_its_element": {"Zr 4d": 0.48, "Ru 4d": 0.44, "Al 3p": 0.1}}, "structure": {"cell": {"a": 3.26, "c": 16.661}, "sites": [["Zr", "1a", 0, 0, 0], ["Zr", "2g", 0, 0, 0.1951], ["Zr", "2g", 0, 0, 0.3889], ["Ru", "2h", 0.5, 0.5, 0.0974], ["Ru", "2h", 0.5, 0.5, 0.2924], ["Al", "1d", 0.5, 0.5, 0.5]], "relaxed_in": "r²SCAN", "starting_structure": "a calculated one from the Alexandria database"}, "ground_state": {"method": "r²SCAN", "program": "our DFT code", "energy_above_hull_meV_per_atom": 53, "magnetic_order": "none"}, "notes_on_the_results": {"notes": ["Within 1.5 eV of the Fermi level the density of states, per eV and atom and averaged over about 0.1 eV, is highest (1.33) at +1.20 eV. Within 1.5 eV of the Fermi level it is lowest (0.26) at −0.20 eV."]}, "run_times": {"this_property": ["Our DFT code, r²SCAN single point with density of states (10 atoms, 363 k-points, 1,600-point k-mesh for the density of states): 17 s on 16 vCPUs (AMD EPYC)."]}}